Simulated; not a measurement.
{"material": "amorphous SiO₂/largely crystalline HfO₂ with an oxide layer of 50% Ag and 50% Ge", "family": "dipole layers between amorphous silica and largely crystalline hafnia", "design": {"dopant": "Ag", "codopant": "Ge", "share": 50}, "added_cations_1e14_per_cm2": {"Ag": 3.63, "Ge": 3.63}, "method": "Learned potentials made this structure. NEP89 quenched the two films, and PET-MAD relaxed them, and then, with every mass set to 25 u, melted the middle of the stack at 5000 K, held it at 3200 K for 4.5 ps, cooled it to 1400 K in 9 ps and then to 100 K, and relaxed it. r²SCAN at 500 eV (PAW, Γ point, dipole correction) then relaxed it for up to 12 steps, towards 0.12 eV/Å. Atoms tagged 0 stayed where the potentials put them, and those tagged 2 moved as one body. The undoped stacks' and crystalline oxides' values were calculated beforehand in the DFT code, with the same PAW files. A threshold shift is the vacuum step of a blank, which is the same stack with a layer of HfO₂, less this stack's.", "check_against_measurements": "This method missed its check: for six elements, differences between mean shifts were 0.32 V off, where 0.25 was allowed and predicting no change gives 0.44. That supports a large change's direction, and not its size. The other quantities are unchecked. No measured shift was compared for Ag. No measured shift was compared for Ge.", "limits": "There is no silicon channel, gate metal or fixed charge, and the layer was put at the interface by hand. The potentials have no explicit long-range electrostatics. PET-MAD's energies favour large dipoles more than r²SCAN's do, so it probably exaggerates differences between layers. The slab's free faces can set its gap. The melt's height is fixed by an assumed volume for each oxide, which the added thickness mostly repeats.", "note": "This is one small glass. Its step scatters from glass to glass by 0.6 to 1.2 V, depending on the layer, so only the mean of many is a prediction. A state's shares are as the DFT code divides it among the atoms, and another division would give other shares.", "zero_of_the_shifts": "The blank only adds HfO₂ to HfO₂, which should shift nothing, yet its vacuum step lies 0.26 ± 0.05 V from that of the stack with no layer, for an unknown cause. So the zero of these shifts is unsure by about that much, and those from the blank were mostly more negative than the measured ones.", "threshold_shift_of_all_cells_V": {"mean": -0.768, "standard_error": 0.079, "cells": 123, "mean_from_the_stack_with_no_layer": -0.512}, "r2SCAN": {"vacuum_step_hafnia_less_silica_eV": -0.214, "slab_gap_eV": 2.382, "highest_filled_state_shares": {"Si": 0.0, "O": 0.92, "Hf": 0.04, "Ge": 0.0, "Ag": 0.04}, "lowest_empty_state_shares": {"Si": 0.01, "O": 0.31, "Hf": 0.03, "Ge": 0.01, "Ag": 0.64}, "threshold_shift_V": -0.637, "largest_force_left_eV_per_angstrom": 0.054, "dopants": {"Ag": {"effective_coordination_number": 2.25, "oxygen_bond_angstrom": 2.193, "share_of_its_oxygens_on_Si": 0.11, "share_of_its_oxygens_on_Hf": 1.0}, "Ge": {"effective_coordination_number": 3.97, "oxygen_bond_angstrom": 1.752, "share_of_its_oxygens_on_Si": 0.2, "share_of_its_oxygens_on_Hf": 0.73}}, "Si_O_Si_bridges": 45, "oxygens_on_one_Si": 6, "O_O_bonds": 0}, "structure_from_the_learned_potentials": {"cell_angstrom": [10.5, 10.5, 29.0], "elements": "Si O Si O O O O O O Si O O O O Si Si O Si O Si O O O O Si O Si Si O O Si O O Si Si Si O O O Si O Si O O O Si Si Si Si O O O O O O O O O O O Si Si O O Si O O Si O O O O O O O Hf Hf O O Hf O O O Hf O O Hf O Hf O O Hf O Hf O O Hf Hf O O Hf O O Hf O O O O Hf Hf Hf O O O O O Hf O Hf O O O O O O O O Hf Hf O O O Hf Hf Hf O O O O O O Hf Hf O Ge Ag O O Ge Ag Ge O O O O O Ge O O O Ag Ag", "tags": "000101000011010100011110011110011111011001010010000110010001110111100011112121111121212121212111112212112121222211122122222112111221221212221222111111111111111111", "positions_angstrom": [[9.522, 5.212, 6.531], [1.116, 10.161, 7.741], [8.882, 2.516, 6.524], [1.281, 9.854, 11.771], [2.77, 6.05, 5.698], [8.156, 3.319, 12.405], [8.828, 3.955, 5.747], [6.67, 3.954, 9.097], [2.35, 8.626, 5.816], [1.227, 9.735, 6.151], [1.001, 7.376, 17.354], [9.475, 5.519, 12.598], [7.623, 1.512, 6.257], [4.455, 8.145, 10.311], [9.323, 7.994, 6.47], [3.401, 4.408, 9.263], [2.025, 3.406, 5.436], [4.542, 7.228, 8.981], [2.175, 1.933, 7.486], [2.617, 0.15, 11.277], [8.61, 1.524, 10.635], [0.824, 1.847, 9.689], [2.463, 1.76, 11.752], [5.944, 7.46, 8.162], [6.15, 8.318, 6.782], [4.006, 10.062, 11.936], [7.158, 1.012, 14.758], [9.692, 8.083, 9.525], [2.748, 0.206, 9.655], [8.635, 5.38, 7.898], [1.447, 2.0, 6.029], [7.317, 9.936, 10.719], [6.133, 2.188, 11.05], [7.739, 8.545, 11.446], [9.389, 4.143, 11.766], [1.436, 2.787, 10.887], [1.71, 0.561, 5.308], [4.256, 3.069, 9.527], [6.302, 8.226, 12.176], [3.375, 7.465, 6.266], [9.518, 6.581, 5.688], [7.544, 1.937, 11.837], [7.717, 8.217, 6.363], [4.287, 5.723, 9.584], [3.365, 7.484, 7.892], [2.111, 4.739, 6.412], [0.3, 8.522, 11.897], [8.258, 4.146, 8.873], [6.875, 0.624, 7.423], [3.033, 4.495, 7.707], [9.944, 7.774, 7.976], [5.721, 1.733, 15.101], [0.275, 3.3, 11.87], [5.924, 9.937, 6.875], [8.842, 2.826, 8.122], [9.806, 9.713, 9.836], [4.935, 7.755, 5.811], [0.576, 4.932, 6.91], [10.242, 9.147, 5.782], [0.368, 7.61, 10.525], [8.48, 0.126, 9.824], [5.789, 2.664, 9.53], [5.98, 1.523, 8.415], [8.246, 7.606, 10.175], [4.69, 8.528, 11.874], [9.062, 4.454, 10.227], [9.167, 8.719, 12.303], [1.67, 0.915, 8.639], [10.326, 1.927, 6.152], [8.086, 10.448, 8.268], [2.148, 4.118, 10.272], [3.857, 7.702, 12.996], [6.042, 7.491, 16.37], [2.911, 5.098, 17.427], [1.519, 4.645, 23.687], [1.238, 5.401, 16.39], [8.525, 6.09, 22.157], [2.455, 6.035, 14.746], [3.884, 7.468, 18.555], [10.461, 0.341, 19.115], [8.432, 3.463, 20.072], [10.151, 2.266, 18.36], [6.768, 2.254, 21.681], [6.721, 0.158, 19.415], [1.513, 2.202, 23.624], [4.958, 5.567, 20.182], [3.268, 3.497, 23.263], [8.543, 4.55, 15.314], [6.769, 3.504, 23.268], [7.798, 6.86, 14.58], [5.022, 9.896, 23.684], [3.39, 2.13, 19.465], [10.266, 7.497, 21.666], [3.113, 5.557, 19.3], [1.261, 6.134, 19.949], [9.939, 8.952, 19.039], [9.288, 3.098, 16.666], [7.069, 5.576, 16.411], [6.772, 10.224, 21.87], [8.525, 9.902, 23.682], [6.772, 4.504, 19.649], [3.272, 4.968, 21.872], [2.221, 8.872, 15.224], [5.581, 2.574, 17.072], [10.269, 10.223, 21.86], [2.09, 3.648, 19.605], [3.267, 2.247, 21.676], [6.469, 8.85, 18.753], [5.023, 0.839, 22.162], [10.272, 8.751, 23.25], [1.52, 0.836, 22.149], [10.261, 2.251, 21.67], [8.386, 1.771, 15.515], [8.577, 0.587, 20.011], [8.674, 5.934, 20.0], [8.521, 2.209, 23.633], [5.023, 6.087, 22.16], [7.068, 9.974, 15.181], [3.274, 8.75, 23.254], [6.783, 7.502, 21.675], [3.276, 7.496, 21.671], [3.274, 10.22, 21.863], [5.016, 4.648, 23.692], [0.563, 3.576, 15.795], [1.733, 0.797, 19.97], [1.522, 7.454, 23.619], [3.758, 1.816, 17.502], [9.939, 7.026, 18.85], [8.034, 8.417, 15.846], [8.532, 7.458, 23.632], [6.772, 4.975, 21.878], [6.731, 1.126, 17.753], [8.52, 0.843, 22.155], [1.522, 6.082, 22.153], [10.262, 3.951, 19.771], [5.015, 2.205, 23.637], [0.006, 6.457, 15.154], [5.028, 7.455, 23.63], [8.522, 4.652, 23.688], [10.271, 4.969, 21.868], [7.517, 3.851, 17.598], [6.778, 8.752, 23.26], [10.268, 3.498, 23.259], [1.523, 9.896, 23.674], [5.546, 7.547, 18.083], [1.896, 1.949, 16.388], [8.577, 7.076, 17.293], [10.288, 4.924, 17.96], [9.213, 5.823, 14.284], [4.12, 4.827, 14.734], [2.403, 7.603, 14.019], [4.896, 0.741, 20.055], [6.386, 5.985, 18.298], [5.659, 4.294, 15.927], [5.196, 3.278, 19.04], [9.84, 9.139, 15.672], [0.892, 8.903, 16.434], [7.324, 0.999, 13.11], [1.059, 10.37, 17.388], [0.995, 7.623, 13.007], [2.935, 9.126, 19.72], [4.204, 1.934, 13.519]]}, "structure_after_r2SCAN": {"cell_angstrom": [10.5, 10.5, 29.0], "elements": "Si O Si O O O O O O Si O O O O Si Si O Si O Si O O O O Si O Si Si O O Si O O Si Si Si O O O Si O Si O O O Si Si Si Si O O O O O O O O O O O Si Si O O Si O O Si O O O O O O O Hf Hf O O Hf O O O Hf O O Hf O Hf O O Hf O Hf O O Hf Hf O O Hf O O Hf O O O O Hf Hf Hf O O O O O Hf O Hf O O O O O O O O Hf Hf O O O Hf Hf Hf O O O O O O Hf Hf O Ge Ag O O Ge Ag Ge O O O O O Ge O O O Ag Ag", "tags": "000101000011010100011110011110011111011001010010000110010001110111100011112121111121212121212111112212112121222211122122222112111221221212221222111111111111111111", "positions_angstrom": [[9.522, 5.212, 6.531], [1.116, 10.161, 7.741], [8.882, 2.516, 6.524], [1.358, 9.796, 11.78], [2.77, 6.05, 5.698], [8.158, 3.329, 12.374], [8.828, 3.955, 5.747], [6.67, 3.954, 9.097], [2.35, 8.626, 5.816], [1.227, 9.735, 6.151], [1.32, 7.082, 17.328], [9.576, 5.507, 12.564], [7.623, 1.512, 6.257], [4.513, 8.17, 10.281], [9.323, 7.994, 6.47], [3.394, 4.402, 9.27], [2.025, 3.406, 5.436], [4.542, 7.228, 8.981], [2.175, 1.933, 7.486], [2.667, 0.134, 11.277], [8.636, 1.549, 10.569], [0.811, 1.841, 9.666], [2.455, 1.727, 11.731], [5.944, 7.46, 8.162], [6.15, 8.318, 6.782], [4.062, 10.045, 11.921], [7.434, 0.772, 14.665], [9.742, 8.098, 9.526], [2.759, 0.206, 9.645], [8.635, 5.38, 7.898], [1.447, 2.0, 6.029], [7.408, 9.923, 10.736], [6.165, 2.159, 11.046], [7.826, 8.532, 11.468], [9.415, 4.132, 11.75], [1.441, 2.749, 10.884], [1.71, 0.561, 5.308], [4.269, 3.077, 9.531], [6.373, 8.215, 12.158], [3.375, 7.465, 6.266], [9.518, 6.581, 5.688], [7.596, 1.927, 11.802], [7.717, 8.217, 6.363], [4.265, 5.731, 9.588], [3.365, 7.484, 7.892], [2.111, 4.739, 6.412], [0.408, 8.45, 11.888], [8.258, 4.146, 8.873], [6.875, 0.624, 7.423], [3.033, 4.495, 7.707], [9.944, 7.774, 7.976], [5.995, 1.4, 15.11], [0.271, 3.246, 11.863], [5.924, 9.937, 6.875], [8.842, 2.826, 8.122], [9.861, 9.731, 9.799], [4.935, 7.755, 5.811], [0.576, 4.932, 6.91], [10.242, 9.147, 5.782], [0.449, 7.611, 10.47], [8.529, 0.127, 9.811], [5.798, 2.657, 9.542], [5.98, 1.523, 8.415], [8.311, 7.606, 10.179], [4.763, 8.519, 11.851], [9.083, 4.452, 10.212], [9.281, 8.676, 12.29], [1.67, 0.915, 8.639], [10.326, 1.927, 6.152], [8.086, 10.448, 8.268], [2.138, 4.092, 10.265], [3.952, 7.618, 12.911], [6.245, 7.093, 16.227], [3.248, 4.872, 17.312], [1.89, 4.327, 23.573], [1.554, 5.139, 16.313], [8.895, 5.772, 22.043], [2.737, 5.75, 14.574], [4.235, 7.184, 18.521], [10.812, 0.032, 19.016], [8.822, 3.165, 19.962], [10.504, 1.939, 18.237], [7.138, 1.936, 21.567], [7.109, -0.217, 19.298], [1.883, 1.883, 23.51], [5.325, 5.259, 20.076], [3.638, 3.179, 23.15], [8.97, 4.361, 15.239], [7.14, 3.186, 23.154], [8.123, 6.737, 14.672], [5.393, 9.577, 23.57], [3.776, 1.771, 19.358], [10.636, 7.179, 21.552], [3.473, 5.196, 19.224], [1.608, 5.751, 19.849], [10.162, 8.657, 18.904], [9.633, 2.83, 16.58], [7.439, 5.305, 16.316], [7.143, 9.906, 21.756], [8.895, 9.584, 23.568], [7.148, 4.206, 19.563], [3.643, 4.65, 21.758], [2.38, 8.592, 15.157], [5.985, 2.289, 17.006], [10.639, 9.905, 21.746], [2.491, 3.303, 19.448], [3.637, 1.929, 21.562], [6.949, 8.582, 18.237], [5.393, 0.52, 22.048], [10.642, 8.433, 23.136], [1.89, 0.517, 22.035], [10.631, 1.933, 21.556], [8.655, 1.552, 15.419], [8.917, 0.282, 19.91], [8.983, 5.628, 19.907], [8.891, 1.891, 23.519], [5.393, 5.768, 22.046], [7.414, 9.712, 15.0], [3.644, 8.431, 23.14], [7.153, 7.184, 21.561], [3.646, 7.177, 21.557], [3.644, 9.902, 21.749], [5.387, 4.329, 23.578], [0.917, 3.298, 15.679], [2.099, 0.477, 19.866], [1.892, 7.136, 23.505], [4.14, 1.464, 17.395], [10.258, 6.722, 18.78], [8.169, 8.257, 16.072], [8.902, 7.14, 23.518], [7.142, 4.656, 21.764], [7.142, 0.853, 17.72], [8.89, 0.524, 22.041], [1.892, 5.763, 22.039], [10.65, 3.626, 19.683], [5.385, 1.886, 23.523], [0.406, 6.29, 15.081], [5.398, 7.137, 23.516], [8.892, 4.334, 23.574], [10.641, 4.65, 21.754], [7.869, 3.56, 17.507], [7.148, 8.434, 23.146], [10.638, 3.18, 23.146], [1.893, 9.577, 23.56], [5.85, 7.206, 17.953], [2.454, 1.969, 16.25], [8.901, 6.687, 17.249], [10.636, 4.596, 17.853], [9.525, 5.755, 14.28], [4.47, 4.732, 14.825], [2.529, 7.354, 13.931], [5.294, 0.375, 19.926], [6.717, 5.68, 18.205], [6.034, 3.982, 15.816], [5.518, 2.978, 18.953], [10.003, 8.886, 15.814], [1.117, 8.61, 16.412], [7.514, 0.914, 13.027], [1.413, 10.047, 17.363], [1.124, 7.472, 12.914], [3.261, 8.876, 19.55], [4.252, 1.982, 13.863]]}, "run_times": ["melt and quench of 2 cells with the learned potential PET-MAD, 64 runs (162 atoms): 2,078 to 6,622 s each on 4 vCPUs (AMD EPYC, Intel Xeon).", "r²SCAN relaxation, 127 runs (162 atoms): 109 to 910 s each on 16 vCPUs (AMD EPYC, Intel Xeon).", "HSE06 single point, 3 runs (162 atoms): 580 to 706 s each on 16 vCPUs (AMD EPYC)."]}